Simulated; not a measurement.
{"title": "SiH₂(g) → SiH₂*, at two neighbouring top atoms (bare Si and bare Si) on otherwise H-covered 4H-SiC(0001)", "sort": "addition to dangling bonds", "process": "epitaxy on 4H-SiC from the vapour, or its doping, pretreatment or contamination", "equation": "SiH₂(g) → SiH₂*", "surface": "H-covered 4H-SiC(0001): the face that ends in Si. Each dangling bond bears H, except at the reacting site. The site is two neighbouring top atoms (Si and Si), which are bare. What it costs to uncover a site isn't counted. In the equation, * marks a group on the surface.", "molecules": ["silylene"], "series": [{"series": "addition to dangling bonds, as the reaction changes (crystal: 4H-SiC; face: (0001); cover of the other sites: H; at two neighbouring top atoms (bare Si and bare Si))", "what_changes": "the reaction", "here": "SiH₂(g) → SiH₂*"}, {"series": "addition to dangling bonds, as the face changes (reaction: SiH₂(g) → SiH₂*; crystal: 4H-SiC; cover of the other sites: H)", "what_changes": "the face", "here": "(0001), at two neighbouring top atoms (bare Si and bare Si)"}], "method": {"slab": "The slab has 8 atomic layers, and was built at the bulk's r²SCAN+rVV10 lattice constants. Its lowest two layers are held, as is the underside's ending of H. The top's reconstruction and cover were chosen, and weren't tested against others. For this record DFT relaxed all but the 36 held atoms of the slab's 118 (Si₄₈C₄₈H₂₂), in a periodic cell of 10.65 by 10.65 Å at 120° (0.98 nm²) that is 27.5 Å high.", "dft": "Plane-wave PAW DFT in our DFT code, with a cutoff of 510 eV (around which the plane waves fade out), a 2×2 mesh of k-points shifted from Γ by 0.5 and 0.5 of a step, Gaussian smearing of 0.02 eV and a dipole correction. Each gas is one molecule in a box, at the same cutoff. Structures were converged on r²SCAN+rVV10's own forces, to 0.03 eV/Å unless a doubt says otherwise, by our optimiser, in which a learned potential only chooses the next point. Each energy is then a single point with a search for lower electronic states, magnetic ones included. The values in HSE06-D3(BJ), rev-vdW-DF2, RPBE and ωB97M-V are such single points on r²SCAN+rVV10's structures, and not those methods' own minima or saddles. RPBE has no dispersion term, so can put a state that dispersion binds, as it does a large adsorbed molecule, far too high.", "search": "Paths were searched with the potential PET-MAD (PET-MAD-S 1.6, learned from r²SCAN without spin), with D3(BJ) added. From 1 choice of reacting atoms it relaxed 80 poses with the bonds half made, tried to climb from 3 of them to saddles, and drove the bonds from 10 other starts, and found 10 paths, repeats included. One of the lowest paths was then tried in DFT. A lower path, or another reaction altogether, may exist. Any barrier between the gas and the path's start wasn't searched for in DFT.", "zero_point_terms": "They are harmonic, from the vibrations of 15 atoms at and around the reacting bonds, with all the others held. Each is for r²SCAN+rVV10's own states, and needn't suit a method whose value is between others.", "warnings": "The optimiser's points go through the program's interface for dynamics, which can warn of a trajectory's energy whenever the search jumps to an unrelated structure. A real change of electronic state at a given structure shows against its single point, and is then listed as a doubt."}, "known_errors": ["This sort of step missed our check against measurements. Against the measured activation energy of acetylene's sticking on Si(001), with zero-point terms added and the lowest of our mechanisms, r²SCAN+rVV10 was 0.50 eV too low (311% of its size). On the same structures the error was 0.48 eV (302%) in HSE06-D3(BJ), 0.41 eV (255%) in rev-vdW-DF2, 0.01 eV (6%) in RPBE. An apparent activation energy of sticking is only a rough measure of the saddle's energy from the gas.", "In 94 random steps of this kind, a second search with two to four times the tries found a path more than 0.1 eV lower, or one with no barrier, in 6, where barriers averaged 1.0 eV. Six slower ones hadn't ended, and neither search can find a mechanism that wasn't among its routes.", "On our structures, mostly of non-metals, VASP's single points repeated 133 of r²SCAN+rVV10's barriers to 0.008 eV on average (1% of their mean size), and 159 reaction energies to 0.012 eV (1%). A finer k-mesh moved such values by under 0.01 eV on average (under 1%), and by 0.17 eV at most.", "Energies are electronic ones, extrapolated to no smearing, with no zero-point, thermal or entropy terms and no spin–orbit coupling. They hold for this slab and coverage, and the slab's size wasn't varied for this case."], "doubts": ["Some of these results are doubtful; see the notes after them."], "reacting_bonds": {"site_and_mechanism": "the Si atom bridges the two sites", "bonds_to_form": ["Si119–Si5", "Si119–Si1"]}, "outcome": "No barrier was found along this path. DFT followed it downhill to the reacted state. It starts 0.77 eV below the reactants apart, with the gas's nearest atom 3.3 Å from one of the surface's.", "values": [{"quantity": "barrier from the path's start to its end", "definition": "No saddle was found, in r²SCAN+rVV10. The other methods didn't test that.", "eV": {"r²SCAN+rVV10": 0.0}}, {"quantity": "reaction energy", "definition": "The energy of the path's end less that of the reactants apart. It's negative where the step releases energy. The product is the minimum in which this path ends, and may not be the lowest.", "eV": {"r²SCAN+rVV10": -4.29, "HSE06-D3(BJ)": -4.6, "rev-vdW-DF2": -4.18, "RPBE": -3.69, "ωB97M-V": -4.39}, "agreement": "The slab's 4 methods with dispersion agree on the sign, and span 0.42 eV, or 10% of r²SCAN+rVV10's value. RPBE, without dispersion, has the same sign as r²SCAN+rVV10.", "zero_point_term_to_add_eV": {"r²SCAN+rVV10": 0.18}}], "states": {"about": "All of these are r²SCAN+rVV10's, unless a key names another method. An atom's number is its place in the cell, and a bonded neighbour is any atom within about 1.3 times the sum of the covalent radii, which at a saddle can be a mere contact. Energies count from the surface before the step, with any arriving gas far away. Stiff vibrations are the harmonic ones above 1300 cm⁻¹, of the atoms around the reacting bonds alone. Bader's charges are left out where their basins were doubtful, and on a slab with covalent bonds between like atoms, where their signs can mislead. Löwdin's are on another scale, and are too positive by the electrons that their orbitals miss, as their mean shows. Atoms' moments are Hirshfeld's. A slab's gap and edges are those of the whole thin slab at its k-points, surface states and underside included, so they aren't the material's own. Those points omit Γ, so they can overstate even the slab's gap, and serve only to compare states. Where a molecule has no bound empty level, its LUMO is a state of its box. The dipole is the whole cell's, and is positive where its positive end is on top.", "in_order": [{"state": "the surface before the step", "is": "a minimum", "bonded_neighbours_Å": {"Si1": "C23 1.88, C15 1.88, C13 1.88", "Si5": "C19 1.88, C15 1.88, C18 1.88"}, "loewdin_charges_e": {"Si1": 0.81, "Si5": 0.81, "mean of all atoms": 0.04}, "moments_muB": {"cell": -2.0, "Si1": -0.61, "Si5": -0.61, "C15": -0.11}, "gap_eV": {"r²SCAN+rVV10": 1.67, "HSE06-D3(BJ)": 2.09}, "band_edges_from_the_vacuum_eV": {"r²SCAN+rVV10": {"highest_filled": -5.28, "lowest_empty": -3.61}, "HSE06-D3(BJ)": {"highest_filled": -5.52, "lowest_empty": -3.43}}, "dipole_e_Å": -1.01}, {"state": "the arriving gas", "is": "a molecule of SiH₂", "stiff_vibrations_per_cm": [2040, 2044], "bonded_neighbours_Å": {"Si119": "H121 1.52, H120 1.52"}, "loewdin_charges_e": {"Si119": 0.29, "mean of all atoms": 0.05}, "homo_lumo_gap_eV": {"r²SCAN+rVV10": 2.58, "HSE06-D3(BJ)": 3.01}}, {"state": "the path's start", "is": "no minimum, but the point from which DFT's free relaxation began, as the potential's search placed it", "energy_eV": -0.77, "lengths_Å": {"Si119–Si5": 4.07, "Si119–Si1": 3.59}}, {"state": "the path's end", "is": "a minimum", "energy_eV": -4.29, "lengths_Å": {"Si119–Si5": 2.45, "Si119–Si1": 2.45}, "stiff_vibrations_per_cm": [2209, 2239], "bonded_neighbours_Å": {"Si1": "C15 1.88, C13 1.90, C23 1.92, Si119 2.45", "Si5": "C15 1.88, C18 1.90, C19 1.92, Si119 2.45", "Si119": "H120 1.48, H121 1.48, Si1 2.45, Si5 2.45"}, "loewdin_charges_e": {"Si1": 0.82, "Si5": 0.82, "Si119": 0.22, "mean of all atoms": 0.04}, "gap_eV": {"r²SCAN+rVV10": 3.02, "HSE06-D3(BJ)": 3.64}, "dipole_e_Å": -0.93}]}, "structures": {"about": "Positions in Å of the reacting groups and the atoms that hold them, with the vacuum along +z. The slab is periodic in its plane, so two bonded atoms may be printed a cell apart. The minima and saddles are r²SCAN+rVV10's.", "the path's start": "Si1 1.78 0.03 15.40; Si5 1.77 3.10 15.24; C13 3.55 0.02 14.69; C15 0.89 1.55 14.70; C18 3.56 3.09 14.66; C19 0.89 4.64 14.64; C23 0.89 -1.51 14.70; Si119 1.86 1.15 18.81; H120 0.70 0.73 19.66; H121 3.07 0.73 19.59", "the path's end": "Si1 1.78 0.10 15.29; Si5 1.78 2.98 15.29; C13 3.56 0.01 14.63; C15 0.84 1.54 14.53; C18 3.56 3.06 14.63; C19 0.90 4.58 14.70; C23 0.90 -1.50 14.70; Si119 1.85 1.54 17.27; H120 0.60 1.53 18.06; H121 2.95 1.54 18.26"}, "notes_on_the_results": {"doubts": ["The total spin changes between the reactants apart and the path's start. The crossing between the spin states wasn't calculated, and may lie higher or slow the step.", "The program warned of the electronic state or energy of the surface before the step (changed order).", "The single point of the arriving gas has a force of 0.24 eV/Å, where the run that made its structure had 0.01."]}, "run_times": ["relaxations with the learned potential PET-MAD and D3(BJ) (118 atoms): 30 s on 8 vCPUs (Intel Xeon).", "r²SCAN+rVV10 relaxation in our DFT code, with the learned potential PET-MAD choosing the steps, 5 runs (118 atoms): 122 to 403 s each on 16 vCPUs (AMD EPYC, Intel Xeon).", "r²SCAN+rVV10 single point in our DFT code, with a search for lower electronic states, 7 runs (118 to 121 atoms): 99 to 338 s each on 16 vCPUs (AMD EPYC).", "search for the step's paths with the learned potential PET-MAD and D3(BJ) (121 atoms): 546 s on 16 vCPUs (Intel Xeon).", "r²SCAN+rVV10 relaxation of a molecule in our DFT code, with the learned potential PET-MAD choosing the steps (3 atoms): 16 s on 8 vCPUs (AMD EPYC).", "r²SCAN+rVV10 single point of a molecule in our DFT code, with a search for lower electronic states (3 atoms): 55 s on 8 vCPUs (AMD EPYC).", "r²SCAN+rVV10 search for saddles and their ends in our DFT code, with the learned potential PET-MAD choosing the steps (121 atoms): 614 s on 16 vCPUs (AMD EPYC).", "rev-vdW-DF2 single point of a molecule in our DFT code, with a search for lower electronic states (3 atoms): 14 s on 8 vCPUs (AMD EPYC).", "RPBE single point of a molecule in our DFT code, with a search for lower electronic states (3 atoms): 8 s on 8 vCPUs (AMD EPYC).", "HSE06-D3(BJ) single point of a molecule in our DFT code, with a search for lower electronic states (3 atoms): 20 s on 8 vCPUs (AMD EPYC).", "ωB97M-V single point of a molecule in our DFT code, with a search for lower electronic states (3 atoms): 45 s on 8 vCPUs (AMD EPYC).", "rev-vdW-DF2 single point in our DFT code, with a search for lower electronic states, 2 runs (118 to 121 atoms): 81 to 90 s each on 16 vCPUs (AMD EPYC, Intel Xeon).", "RPBE single point in our DFT code, with a search for lower electronic states, 2 runs (118 to 121 atoms): 37 to 86 s each on 16 vCPUs (AMD EPYC).", "HSE06-D3(BJ) single point in our DFT code, with a search for lower electronic states, 2 runs (118 to 121 atoms): 232 to 294 s each on 16 vCPUs (AMD EPYC).", "ωB97M-V single point in our DFT code, with a search for lower electronic states, 2 runs (118 to 121 atoms): 1,296 to 3,351 s each on 16 vCPUs (AMD EPYC, Intel Xeon).", "r²SCAN+rVV10 force constants by finite differences in our DFT code, 2 runs (118 to 121 atoms): 969 to 1,525 s each on 16 vCPUs (AMD EPYC, Intel Xeon).", "r²SCAN+rVV10 force constants by finite differences in our DFT code (3 atoms): 43 s on 8 vCPUs (AMD EPYC)."]}